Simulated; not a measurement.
{"formula": "NiZn7", "space_group": "Fm-3m", "property": "Bader charges", "method": {"name": "r²SCAN, with Bader's analysis of the density", "program": "our DFT code", "known_error": "In our tests on over 100 crystals, our DFT code's and VASP's mean charges of an element differed by 0.01 e in the median, and by about 0.3 e at most, in perchlorates, where our DFT code's match a calculation with all the electrons."}, "notes": ["A Bader charge is not an oxidation state: in a salt it's usually smaller, and in an alloy it also counts how the atoms share the space.", "Our own script averages the atoms' charges, and gives any maximum of the density on a bond between two like atoms of a non-metal or metalloid to those atoms.", "Electrons between the atoms, as in an electride, count as an atom's unless the density has a maximum there."], "values": {"mean_charges_e": {"Ni": -0.26, "Zn": 0.04}, "mean_basin_volumes_Å3": {"Ni": 13.5, "Zn": 13.2}}, "structure": {"cell": {"a": 7.508}, "sites": [["Ni", "4a", 0, 0, 0], ["Zn", "4b", 0.5, 0.5, 0.5], ["Zn", "24d", 0, 0.25, 0.25]], "relaxed_in": "r²SCAN", "starting_structure": "a calculated one from the Alexandria database"}, "ground_state": {"method": "r²SCAN", "program": "our DFT code", "energy_above_hull_meV_per_atom": 75, "magnetic_order": "none"}, "run_times": {"this_property": ["Our DFT code, r²SCAN single point with Bader charges (8 atoms, 1,024 k-points): 21 s on 4 vCPUs (Intel Xeon)."]}}